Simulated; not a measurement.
{"formula": "Pt9SnSb2", "space_group": "P2/m", "property": "plasma frequency and Fermi velocity", "method": {"name": "r²SCAN", "program": "The DFT code and BoltzTraP2 26.3.1", "known_error": "In our tests on 28 metals, its plasma frequencies missed the measured ones by 13% in the median and were mostly too high, most of all in the magnets Fe and FeSn, at 1.7 and 2.6 times the measured."}, "notes": ["BoltzTraP2 interpolated the bands from 748 irreducible k-points. The sums over the Fermi surface are at 300 K, without spin–orbit coupling. The plasma frequency is Drude's, unscreened. All electrons are taken to have one mean free path λ, which isn't calculated. Correlations that make electrons heavier are left out."], "caution": "The crystal's structure or ground state is in some doubt; see the notes after the results.", "structure": {"cell": {"a": 4.082, "b": 3.906, "c": 12.618, "beta": 94.13}, "sites": [["Pt", "1a", 0, 0, 0], ["Pt", "1e", 0.5, 0.5, 0], ["Pt", "1f", 0, 0.5, 0.5], ["Pt", "2m", 0.0374, 0, 0.6583], ["Pt", "2n", 0.0764, 0.5, 0.821], ["Pt", "2n", 0.4537, 0.5, 0.3361], ["Sn", "1g", 0.5, 0, 0.5], ["Sb", "2m", 0.4518, 0, 0.166]], "relaxed_in": "r²SCAN", "starting_structure": "a calculated one from the Alexandria database"}, "values": {"plasma_frequency_eV": 2.66, "rms_fermi_velocity_1e5_m_per_s": 3.13, "resistivity_times_mean_free_path_1e-16_ohm_m2": 23.3, "lowest_plasma_frequency_eV": 1.83, "highest_plasma_frequency_eV": 3.14, "resistivity_times_mean_free_path_along_best_axis_1e-16_ohm_m2": 16.6, "resistivity_times_mean_free_path_along_worst_axis_1e-16_ohm_m2": 53.6}, "ground_state": {"method": "r²SCAN", "program": "dft", "energy_above_hull_meV_per_atom": 106, "magnetic_order": "none"}, "notes_on_the_results": {"notes": ["The plasma frequency is 3.14 eV along b, 2.84 along a and 1.83 normal to the ab plane, with a root mean square of 2.66. On their own k-mesh, these sums have 0.46 states per eV and atom at the Fermi level.", "The resistivity times λ is 16.6 × 10⁻¹⁶ Ω m² along b, 20.0 along a and 53.6 normal to the ab plane, with a harmonic mean of 23.3.", "The remaining notes are on the crystal's structure and ground state.", "Started from a learned potential's guess instead, DFT relaxes the crystal into another form, with space group P2/m and 16.86 Å³ per atom, which is 15 meV per atom lower, and which the energy above the hull doesn't count."]}, "run_times": {"this_property": ["r²SCAN single point with band energies, 5 runs (12 atoms, 210 k-points): from 21 s (bands at 748 k-points) to 40 s (bands at 320 k-points) on 16 vCPUs, summing to 2.5 min.", "BoltzTraP2, band interpolation and Boltzmann transport, 3 runs (12 atoms, 8 bands): from 3 s (109 irreducible k-points) to 5 s (748 irreducible k-points) on 4 vCPUs (AMD EPYC), summing to 11 s.", "Together these used 41 vCPU-minutes."]}}